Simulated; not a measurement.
{"formula": "Ca4InGe4", "space_group": "C2/c", "property": "surface energy and work function", "of": {"face": "(3 0 -1)", "termination": "Ca, with Ge at 0.18 Å beneath it as cut"}, "method": {"name": "r²SCAN on a slab", "program": "dft", "known_error": "In our r²SCAN tests, work functions were 0.2 eV too low on average and up to 0.7 (37 faces of 16 crystals), and five elements' mean surface energies within 21% of measurement; compounds' are untested."}, "notes": ["The surface stress is rough: in our test on one face of a metal, it went from 0.8 to 1.9 N/m with the mesh and the thickness.", "The cut breaks 14.5 Ca–Ge (3.09 to 3.30 Å), 7.8 Ca–Ca (3.64 to 3.95 Å), 7.2 Ca–In (3.42 to 3.55 Å), 2.4 Ge–Ge (2.51 Å) and 2.4 In–Ge (2.95 Å) bonds per nm², for the two new faces together.", "The slab is bare and stoichiometric. A learned potential (PET-OMat) chose its cut and starting positions, from which r²SCAN relaxed it. A reconstruction may have been missed, and no other thickness was tried."], "values": {"surface_energy_J_per_m2": 0.72, "work_function_eV": 3.55, "tensile_surface_stress_averaged_over_directions_N_per_m": 0.4, "outer_atoms_move_out_from_slab_middle_A": {"Ca": -0.11}}, "structure": {"cell": {"a": 18.486, "b": 5.81, "c": 8.32, "beta": 99.4}, "sites": [["Ca", "8f", 0.0777, 0.1417, 0.124], ["Ca", "8f", 0.1941, 0.3691, 0.7993], ["In", "4e", 0, 0.6543, 0.25], ["Ge", "8f", 0.0843, 0.3609, 0.4776], ["Ge", "8f", 0.1947, 0.1259, 0.4415]], "relaxed_in": "r²SCAN", "starting_structure": "a calculated one from the Materials Cloud three-dimensional crystals database, as copied in the data set Massive Atomic Diversity", "slab": {"atoms": 72, "thickness_A": 10.6, "surface_cell": {"a": 5.81, "b": 28.53, "gamma": 90.0}}}, "ground_state": {"method": "r²SCAN", "program": "dft", "energy_above_hull_meV_per_atom": 5, "magnetic_order": "none"}, "run_times": {"this_property": ["The learned potential PET-OMat, first guess at the structure, which DFT may not use (18 atoms): 11 s on 4 vCPUs (Intel Xeon).", "The learned potential PET-OMat, screening and relaxations of candidate slabs, 3 runs (at most 112 atoms): from 41 s (1 face) to 5.9 min (16 faces) on 16 vCPUs (AMD EPYC), summing to 7.3 min.", "r²SCAN relaxation in a fixed cell, 5 runs (cell with vacuum): from 91 s (36 atoms, 35 k-points, 5 steps) to 4.2 min (72 atoms, 14 k-points, 6 steps) on 16 vCPUs, summing to 12 min.", "r²SCAN single point, 9 runs: from 71 s (18 atoms, 480 k-points) to 4.1 min (72 atoms, 30 k-points, cell with vacuum) on 16 vCPUs, summing to 19 min.", "Together these used 10 vCPU-hours.", "These runs were for 5 cuts of its faces together."]}}